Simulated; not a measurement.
{"formula": "MoPd4Pt", "space_group": "P2/m", "property": "Bader charges", "method": {"name": "r²SCAN, with Bader's analysis of the density", "program": "our DFT code", "known_error": "In our tests on over 100 crystals, our DFT code's and VASP's mean charges of an element differed by 0.01 e in the median, and by about 0.3 e at most, in perchlorates, where our DFT code's match a calculation with all the electrons."}, "notes": ["Sites are numbered by element in the order of the structure's list, and are given only where an element's atoms differ by 0.05 e or more.", "A Bader charge is not an oxidation state: in a salt it's usually smaller, and in an alloy it also counts how the atoms share the space.", "Our own script averages the atoms' charges, and gives any maximum of the density on a bond between two like atoms of a non-metal or metalloid to those atoms.", "Electrons between the atoms, as in an electride, count as an atom's unless the density has a maximum there.", "The values leave out spin–orbit coupling."], "structure": {"cell": {"a": 4.816, "b": 2.758, "c": 6.767, "beta": 90.71}, "sites": [["Mo", "1a", 0, 0, 0], ["Pd", "2m", 0.3248, 0, 0.3287], ["Pd", "2n", 0.165, 0.5, 0.671], ["Pt", "1e", 0.5, 0.5, 0]], "relaxed_in": "r²SCAN", "starting_structure": "a calculated one from the Alexandria database"}, "values": {"mean_charges_e": {"Mo": 0.98, "Pd": -0.12, "Pt": -0.52}, "charges_of_unlike_sites_e": {"Pd1": -0.08, "Pd2": -0.15}, "mean_basin_volumes_Å3": {"Mo": 13.2, "Pd": 15.0, "Pt": 16.8}}, "ground_state": {"method": "r²SCAN", "program": "our DFT code", "energy_above_hull_meV_per_atom": 65, "magnetic_order": "none"}, "run_times": {"this_property": ["Our DFT code, r²SCAN single point with Bader charges (6 atoms, 900 k-points): 26 s on 4 vCPUs (AMD EPYC)."]}}